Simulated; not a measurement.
{"formula": "RbNaTl2Br4", "space_group": "P2/m", "property": "refractive index and optical absorption", "method": {"name": "r²SCAN+rVV10 by independent particles, moved to HSE06's gap, without excitons, local fields, phonons or spin–orbit coupling", "program": "dft", "known_error": "In our tests on 54 crystals with direct gaps over 1.2 eV, it missed the refractive index measured below the gap by 3% on average, while Abbe numbers were about a quarter too high, and absorption near the edge was often only half the measured."}, "notes": ["If p, d or f levels of Tl form a band edge, spin–orbit coupling mixes them, which can shrink the spread between polarisations.", "The onsets share the error of HSE06's gap. In our tests on ten halides of Tl or Pb, HSE06 without spin–orbit coupling missed the measured gap by 0.3 eV on average, either way.", "In our tests on five halides of Tl or Pb, HSE06's gap with the coupling was 0.4 to 1.0 eV narrower than the measured one.", "Coordinates of k are in the reciprocal axes of the conventional cell.", "The remaining notes are on the crystal's structure and ground state.", "Without spin–orbit coupling, the gap in r²SCAN+rVV10 of a halide of Tl or Pb is typically about 10% too narrow.", "With spin–orbit coupling a gap in r²SCAN+rVV10 is usually too narrow, so it needn't be nearer the real one than the gap without."], "caution": "Some of these results are doubtful; see the notes after them.", "structure": {"cell": {"a": 7.959, "b": 4.568, "c": 8.065, "beta": 108.9}, "sites": [["Rb", "1a", 0, 0, 0], ["Na", "1e", 0.5, 0.5, 0], ["Tl", "1f", 0, 0.5, 0.5], ["Tl", "1g", 0.5, 0, 0.5], ["Br", "2m", 0.2727, 0, 0.769], ["Br", "2n", 0.2671, 0.5, 0.2404]], "relaxed_in": "r²SCAN+rVV10", "starting_structure": "a calculated one from the Alexandria database"}, "values": {"refractive_index_at_long_wavelengths": 1.91, "electronic_permittivity": 3.65, "refractive_index_at_589_nm": 1.97, "refractive_index_at_589_nm_by_polarisation": {"along b": 1.96, "at 6° from a": 1.97, "nearly perpendicular to the ab plane": 1.99}, "birefringence_at_long_wavelengths": 0.022, "birefringence_at_589_nm": 0.027, "abbe_number": 20, "onset_of_direct_absorption_at_1_per_μm_eV": 4.06, "onset_above_band_gap_eV": 0.35, "onset_of_direct_absorption_at_10_per_μm_eV": 4.8, "direct_absorption_at_589_nm_per_μm": 0, "efficiency_of_an_ideal_solar_cell_0.5_μm_thick_by_direct_absorption_percent": 0.2}, "ground_state": {"method": "r²SCAN+rVV10", "program": "dft", "energy_above_hull_meV_per_atom": 50, "magnetic_order": "none"}, "notes_on_the_results": {"notes": ["Every transition is moved up by 0.48 eV, which makes the least direct gap 3.71 eV, as in HSE06. That is also its band gap.", "The transition across r²SCAN+rVV10's least direct gap, at the zone-boundary point k = (0, 0, 0.5), is allowed: its Kane energy 2|p|²/m is 1.02 eV, as a mean over polarisations.", "Direct absorption that is under 1 per μm, but can still matter in a thick piece, begins at the least direct gap of 3.71 eV.", "Some polarisation reaches 1 per μm at 3.75 eV, and at 4.26 eV all of them do, a spread of 0.51 eV. The first polarisation lies perpendicular to the ab plane and the last nearly perpendicular to the bc plane, 78° apart.", "Up to 11 eV, the mean ε₂, smoothed by 0.1 eV, has peaks of 6.3 at 5.8 eV and 3.3 at 9.1 eV.", "Spin–orbit coupling, which is left out, narrows the least direct gap by 0.21 eV, and may move the onsets by as much."]}, "run_times": {"this_property": ["HSE06 single point with band energies (8 atoms, 16 k-points, bands at 2 k-points): 12 s on 16 vCPUs (Intel Xeon).", "r²SCAN+rVV10 single point with independent-particle optics (8 atoms, 54 k-points, 84 bands, k·p interpolation between the k-points): 29 s on 4 vCPUs (Intel Xeon).", "r²SCAN+rVV10 single point with independent-particle optics (8 atoms, 54 k-points, 1 k-point for the optics, 20 empty bands): 17 s on 4 vCPUs (Intel Xeon).", "Together these used 6.3 vCPU-minutes."]}}